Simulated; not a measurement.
{"formula": "NaZn(CO3)(OH)", "space_group": "Pc", "property": "electric field gradients and quadrupole couplings", "method": {"name": "r²SCAN", "program": "dft", "known_error": "In our tests on 74 crystals, 83 quadrupole couplings of various elements lay typically 10% from the measured ones, and within 25% four times in five, though small ones can be far off."}, "notes": ["The gradients are for atoms at rest. Vzz is the tensor's principal value of largest size. A coupling is the size of eQVzz/h, for the isotope's tabulated quadrupole moment Q (Stone, IAEA, INDC(NDS)-0833, 2021). A site's number counts its element's sites in the structure's order.", "Our tests had no ²H. Where water or a CH₃, NH₃ or NH₄ group turns, a measured coupling is an average, and can be far smaller.", "The remaining notes are on the crystal's structure and ground state.", "The gap in r²SCAN is typically 20 to 30% too narrow, by our tests."], "caution": "Some of these results are doubtful; see the notes after them.", "values": {"sites": {"Na": {"Vzz_1e21_V_per_m2": 0.81, "asymmetry": 0.75, "Vzz_axis": "at 70° to its shortest bond (to O)", "isotope": "23Na", "quadrupole_coupling_size_MHz": 2.03, "highest_NQR_line_MHz": 1.1}, "Zn": {"Vzz_1e21_V_per_m2": 5.53, "asymmetry": 0.81, "isotope": "67Zn", "quadrupole_coupling_size_MHz": 16.3, "highest_NQR_line_MHz": 4.45}, "H": {"Vzz_1e21_V_per_m2": 3.37, "asymmetry": 0.04, "isotope": "2H", "quadrupole_coupling_size_MHz": 0.233, "highest_NQR_line_MHz": 0.177}, "C": {"Vzz_1e21_V_per_m2": 2.94, "asymmetry": 0.14}, "O1": {"Vzz_1e21_V_per_m2": 11.9, "asymmetry": 0.51, "isotope": "17O", "quadrupole_coupling_size_MHz": 7.35, "highest_NQR_line_MHz": 2.11}, "O2": {"Vzz_1e21_V_per_m2": 12.4, "asymmetry": 0.55, "isotope": "17O", "quadrupole_coupling_size_MHz": 7.69, "highest_NQR_line_MHz": 2.19}, "O3": {"Vzz_1e21_V_per_m2": 12.1, "asymmetry": 0.93, "isotope": "17O", "quadrupole_coupling_size_MHz": 7.48, "highest_NQR_line_MHz": 2.0}, "O4": {"Vzz_1e21_V_per_m2": -9.82, "asymmetry": 0.84, "isotope": "17O", "quadrupole_coupling_size_MHz": 6.08, "highest_NQR_line_MHz": 1.65}}}, "structure": {"cell": {"a": 3.36, "b": 5.452, "c": 9.245, "beta": 98.29}, "sites": [["Na", "2a", 0, 0.1647, 0], ["Zn", "2a", 0.4215, 0.3421, 0.3855], ["H", "2a", 0.8173, 0.0871, 0.2593], ["C", "2a", 0.4619, 0.2862, 0.6756], ["O", "2a", 0.3901, 0.4725, 0.5891], ["O", "2a", 0.4553, 0.313, 0.8143], ["O", "2a", 0.5397, 0.0774, 0.6235], ["O", "2a", 0.907, 0.1859, 0.3466]], "relaxed_in": "r²SCAN", "starting_structure": "a calculated one from the Open Quantum Materials Database"}, "ground_state": {"method": "r²SCAN", "program": "dft", "energy_above_hull_meV_per_atom": 0, "magnetic_order": "none"}, "notes_on_the_results": {"notes": ["Where the asymmetry is near 1, Vzz's sign and axis say little."]}, "run_times": {"this_property": ["r²SCAN single point with electric field gradients (16 atoms, 240 k-points): 12 s on 16 vCPUs (AMD EPYC)."]}}